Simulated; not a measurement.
{"formula": "C12H8N4NiO2", "space_group": "P2_1/c", "property": "refractive index and optical absorption", "method": {"name": "r²SCAN+rVV10 by independent particles, moved to HSE06's gap, without excitons, local fields, phonons or spin–orbit coupling", "program": "dft", "known_error": "We have no test on magnets, and in our tests on 54 other crystals with direct gaps over 1.2 eV, it missed the refractive index measured below the gap by 3% on average."}, "notes": ["In a magnet one shift for all transitions is crude, and those within an ion's own shell, which colour many such crystals, are missing.", "The onsets share the error of HSE06's gap. In our tests on 44 magnetic insulators of 3d metals, HSE06 missed the measured gap, mostly an edge of absorption, by 0.7 eV on average, and was usually too wide.", "The remaining notes are on the crystal's structure and ground state.", "Without a U, the gap in r²SCAN+rVV10 of a compound with moments on an open d shell can be several times too narrow.", "r²SCAN+rVV10 can choose the wrong magnetic order, or give one to a crystal that really has none."], "structure": {"cell": {"a": 4.826, "b": 10.552, "c": 10.779, "beta": 92.43}, "sites": [["Ni", "2a", 0, 0, 0], ["C", "4e", 0.0908, 0.2427, 0.145], ["C", "4e", 0.2234, 0.1724, 0.7254], ["C", "4e", 0.2455, 0.0735, 0.2618], ["C", "4e", 0.3777, 0.2179, 0.8277], ["C", "4e", 0.3896, 0.1516, 0.3451], ["C", "4e", 0.4593, 0.6307, 0.5897], ["O", "4e", 0.1979, 0.6501, 0.5806], ["N", "4e", 0.1001, 0.117, 0.1619], ["N", "4e", 0.4093, 0.0375, 0.9632], ["H", "4e", 0.0245, 0.7259, 0.9378], ["H", "4e", 0.2095, 0.0714, 0.7086], ["H", "4e", 0.2483, 0.5285, 0.7734], ["H", "4e", 0.5103, 0.1115, 0.4227]], "relaxed_in": "r²SCAN+rVV10", "starting_structure": "a measured one from the Crystallography Open Database"}, "values": {"refractive_index_at_long_wavelengths": 1.86, "electronic_permittivity": 3.46, "refractive_index_at_589_nm": 1.94, "refractive_index_at_589_nm_by_polarisation": {"at 33° from a": 1.72, "at 35° from c": 2.0, "along b": 2.07}, "birefringence_at_long_wavelengths": 0.306, "birefringence_at_589_nm": 0.348, "abbe_number": 12, "onset_of_direct_absorption_at_1_per_μm_eV": 3.1, "onset_above_band_gap_eV": 0.06, "onset_of_direct_absorption_at_10_per_μm_eV": 3.18, "direct_absorption_at_589_nm_per_μm": 0, "efficiency_of_an_ideal_solar_cell_0.5_μm_thick_by_direct_absorption_percent": 3.5}, "ground_state": {"method": "r²SCAN+rVV10", "program": "dft", "energy_above_hull_meV_per_atom": 233, "magnetic_order": "antiferromagnetic"}, "notes_on_the_results": {"notes": ["Every transition is moved up by 1.01 eV, which makes the least direct gap 3.04 eV, as in HSE06. That is also its band gap.", "The transition across r²SCAN+rVV10's least direct gap is forbidden or nearly so: its Kane energy 2|p|²/m is under 0.01 eV. The first transition at that point whose mean Kane energy is 1 eV or more lies 1.94 eV higher.", "Some polarisation reaches 1 per μm at 3.08 eV, and at 3.40 eV all of them do, a spread of 0.31 eV. The first polarisation lies at 23° from c and the last at 27° from a, 88° apart.", "Up to 10 eV, the mean ε₂, smoothed, has peaks of 1.6 at 3.7 eV, 1.2 at 4.5 eV, 4.1 at 5.9 eV and 5.0 at 6.5 eV.", "Sunlight (AM1.5G) offers 1.6 mA/cm² above the band gap of 3.04 eV, of which a film 500 nm thick on a mirror, with no reflection at its front, absorbs 1.4. With only the radiative loss of a perfect absorber with that gap, a film's efficiency would be 3.5%."]}, "run_times": {"this_property": ["HSE06 single point with band energies (108 atoms, 6 k-points, bands at 6 k-points, spin-polarised): 1.9 min on 32 vCPUs (AMD EPYC).", "r²SCAN+rVV10 single point with independent-particle optics, 2 runs (108 atoms, 36 k-points, spin-polarised): 2.9 min (1 k-point for the optics, 160 empty bands) and 2.0 h (283 empty bands) on 16 vCPUs (AMD EPYC).", "Together these used 34 vCPU-hours."]}}